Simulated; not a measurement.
{"formula": "LiMg4Os2H13", "space_group": "P6_3/mmc", "property": "electric field gradients and quadrupole couplings", "method": {"name": "r²SCAN", "program": "dft", "known_error": "These runs use's own PAW data, which differ from the ground state's."}, "notes": ["The gradients are for atoms at rest. Vzz is the tensor's principal value of largest size. A coupling is the size of eQVzz/h, for the isotope's tabulated quadrupole moment Q (Stone, IAEA, INDC(NDS)-0833, 2021). A site's number counts its element's sites in the structure's order.", "Spin–orbit coupling is left out, which can move the gradients at and beside Os. In our tests it moved some heavy elements' by next to nothing, and Bi's in Bi₂Se₃ by over half.", "We haven't compared a gradient at Os with measurement, so the known error doesn't cover it.", "Our tests had no ²H.", "The remaining notes are on the crystal's structure and ground state.", "The gap in r²SCAN is typically 20 to 30% too narrow, by our tests.", "With spin–orbit coupling a gap in r²SCAN is usually too narrow, so it needn't be nearer the real one than the gap without."], "structure": {"cell": {"a": 4.696, "c": 18.359}, "sites": [["Li", "2c", "1/3", "2/3", 0.25], ["Mg", "4e", 0, 0, 0.1493], ["Mg", "4f", "1/3", "2/3", 0.5525], ["Os", "4f", "1/3", "2/3", 0.1046], ["H", "2b", 0, 0, 0.25], ["H", "12k", 0.1648, 0.3296, 0.0514], ["H", "12k", 0.4992, 0.9984, 0.1604]], "relaxed_in": "r²SCAN", "starting_structure": "a calculated one from the Materials Project"}, "values": {"sites": {"Li": {"Vzz_1e21_V_per_m2": -0.26, "asymmetry": 0.0, "isotope": "7Li", "quadrupole_coupling_size_MHz": 0.254, "highest_NQR_line_MHz": 0.127}, "Mg1": {"Vzz_1e21_V_per_m2": -0.5, "asymmetry": 0.0, "isotope": "25Mg", "quadrupole_coupling_size_MHz": 2.42, "highest_NQR_line_MHz": 0.726}, "Mg2": {"Vzz_1e21_V_per_m2": 0.043, "asymmetry": 0.0, "isotope": "25Mg", "quadrupole_coupling_size_MHz": 0.209, "highest_NQR_line_MHz": 0.063}, "Os": {"Vzz_1e21_V_per_m2": 0.085, "asymmetry": 0.0, "Vzz_axis": "along c", "isotope": "189Os", "quadrupole_coupling_size_MHz": 1.77, "highest_NQR_line_MHz": 0.887}, "H1": {"Vzz_1e21_V_per_m2": 0.93, "asymmetry": 0.0, "isotope": "2H", "quadrupole_coupling_size_MHz": 0.064, "highest_NQR_line_MHz": 0.048}, "H2": {"Vzz_1e21_V_per_m2": 1.14, "asymmetry": 0.05, "isotope": "2H", "quadrupole_coupling_size_MHz": 0.079, "highest_NQR_line_MHz": 0.06}, "H3": {"Vzz_1e21_V_per_m2": 1.09, "asymmetry": 0.01, "isotope": "2H", "quadrupole_coupling_size_MHz": 0.075, "highest_NQR_line_MHz": 0.057}}}, "ground_state": {"method": "r²SCAN", "program": "dft", "energy_above_hull_meV_per_atom": 0, "magnetic_order": "none"}, "notes_on_the_results": {"notes": ["By Löwdin's projections in the DFT code, Os's d orbitals hold 7.66 electrons, and dxy + dx²−y² − (dxz + dyz)/2 − dz² is +0.03, with z along the axis of Vzz. These counts move charge from anions to cations, so they compare only between sites with like neighbours, and to about 0.03 electron. A positive imbalance makes Vzz more positive, but uneven p orbitals, which aren't counted, often outweigh it."]}, "run_times": {"this_property": ["r²SCAN single point with electric field gradients (40 atoms, 128 k-points): 56 s on 4 vCPUs (Intel Xeon).", "r²SCAN single point (40 atoms, 128 k-points): 8 s on 16 vCPUs (AMD EPYC).", "Together these used 5.9 vCPU-minutes."]}}